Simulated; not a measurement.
{"formula": "Cu3Au2Zn3", "space_group": "Pmmm", "property": "Mössbauer parameters", "of": {"nucleus": "197Au"}, "method": {"name": "r²SCAN", "program": "dft", "known_error": "Those of linear gold(I) were 11 to 38% too small, and those of square-planar gold(III) up to 1.9 mm/s off, most of all where the measured one is near zero."}, "notes": ["Spin–orbit coupling is left out, which can move the gradients at and beside Au. In our tests it moved some heavy elements' by next to nothing, and Bi's in Bi₂Se₃ by over half.", "Where the asymmetry is near 1, the signs and Vzz's axis say little.", "The line was fitted to shifts from −1.47 to +2.45 mm/s, so one outside that range may be further off."], "values": {"sites": {"Au": {"isomer_shift_mm_per_s": null, "quadrupole_splitting_mm_per_s": 0.63, "Vzz_1e21_V_per_m2": 5.29, "asymmetry": 0.91, "Vzz_axis": "along c"}}}, "structure": {"cell": {"a": 3.855, "b": 3.84, "c": 7.47}, "sites": [["Cu", "1a", 0, 0, 0], ["Cu", "2s", 0.5, 0, 0.2474], ["Au", "2r", 0, 0.5, 0.2484], ["Zn", "1c", 0, 0, 0.5], ["Zn", "1f", 0.5, 0.5, 0], ["Zn", "1h", 0.5, 0.5, 0.5]], "relaxed_in": "r²SCAN", "starting_structure": "a calculated one from the Alexandria database"}, "ground_state": {"method": "r²SCAN", "program": "dft", "energy_above_hull_meV_per_atom": 15, "magnetic_order": "none"}, "notes_on_the_results": {"notes": ["The parameters are for atoms at rest. Velocities are for the γ ray of 77.3 keV. The splitting has the sign of eQVzz, for the ground level's tabulated quadrupole moment Q of +547 mb (Stone, IAEA, INDC(NDS)-0833, 2021).", "At Au the isomer shift comes out as +2.85 mm/s.", "At Au, a coarser mesh of k-points changes the quadrupole splitting by 0.04 mm/s.", "By Löwdin's projections in the DFT code, Au's d orbitals hold 9.76 electrons, and dxy + dx²−y² − (dxz + dyz)/2 − dz² is 0.00, with z along the axis of Vzz. These counts move charge from anions to cations, so they compare only between sites with like neighbours, and to about 0.03 electron. A positive imbalance makes Vzz more positive, but uneven p orbitals, which aren't counted, often outweigh it.", "The isomer shift is against a source in Pt, from the density at the nucleus by a straight line that is fitted to the measured shifts of 12 sites. It misses those by nearly a fifth of their range, so the shift isn't given as a value."]}, "run_times": {"this_property": ["r²SCAN single point with electric field gradients (8 atoms, 3,600 k-points): 2.2 min on 4 vCPUs (Intel Xeon).", "r²SCAN single point with electric field gradients on a coarser k-mesh as a check (8 atoms, 1,690 k-points): 23 s on 4 vCPUs (AMD EPYC).", "r²SCAN single point (8 atoms, 800 k-points): 40 s on 4 vCPUs (AMD EPYC).", "Together these used 13 vCPU-minutes."]}}